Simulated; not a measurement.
{"film": "hydrogenated amorphous silicon carbide (SiC:H) with 42% H", "guest": "Cr", "charge": "0", "method": "Plane-wave PAW DFT in our DFT code, at Γ, in fixed periodic cells with one added atom of the guest. Many starts were proposed by a learned potential, and r²SCAN found every structure here, with a cutoff of 330 eV, coarse grids and a held total spin. Energies are single points at those structures, with a free spin and the program's search for lower electronic states, in r²SCAN, r²SCAN+rVV10 and PBEsol at 570 eV, and in HSE06 and DD-PBE0 at 510 eV. (The cutoffs are smooth, and the program's warnings quote their upper ends, 10% higher.) Another method may prefer another site, spin or path than r²SCAN's. DD-PBE0 is PBE0 with 1/ε∞ of exact exchange, here 0.24. A full shell with a wide gap was tested for a magnetic state only in r²SCAN. There is no spin–orbit coupling, and no thermal or zero-point term. A cell's highest filled and lowest empty Kohn–Sham levels are given where they lie at the guest, shifted for its images, which can put them outside the gap.", "cells": "The film is modelled by 5 periodic cells, with no surface, which were chosen from 12 for a low energy and a wide gap. Each was built from chosen groups, with no dangling bond, by Wooten, Winer and Weaire's bond switching on our own rough springs, at a chosen 1.95 g/cm³, so its chemistry is assumed, and a deposited film has more defects. The learned potential PET-MAD-S 1.6 then relaxed each, with or without a brief anneal, and kept whichever of 70 or more local disturbances lowered it, and r²SCAN+rVV10 relaxed it to zero stress. This record uses 3 of them.", "check_against_measurements": "This film and charge haven't been checked. In the method's main check, which it missed, singly charged ions' barriers in SiO₂ and As₂Se₃ were about a quarter too low. Six looser comparisons were from 56% too low to 31% too high, and four disputed or doubtful measurements were missed by factors of 2 to 9.", "known_errors": "Cells' barriers scatter by a median 21% of their mean. A missed chain leaves a barrier too high, and a missed site too low. Searched twice as hard from another seed, 11 barriers under 2.8 eV moved by a mean of 7% (37% at worst). Higher ones are usually too high: 11 moved by a mean of 12% (39% at worst), mostly downwards. The RPA, at r²SCAN's structures, differed from 113 full shells' barriers by a mean of 4%, and VASP's r²SCAN from 14 barriers by 1%. In cells four times as large, 9 barriers at charge +1 moved by a mean of 1.4%, and 3 other saddles weren't found again. Real films have rarer and deeper traps, and other defects, than a few small cells do.", "film_alone": {"atoms_in_a_cell": {"Si": 40, "C": 44, "H": 60}, "density_g_per_cm3": 1.98, "r²SCAN_permittivity_at_Γ_as_a_median_of_three_cells": {"static": 5.76, "optical": 4.25}, "gap_at_Γ_eV": {"r²SCAN": 3.09, "r²SCAN+rVV10": 3.06, "PBEsol": 2.67, "HSE06": 3.7, "DD-PBE0": 4.37}}, "definitions": "A cell's barrier is the highest top on the lowest chain of hops found that takes the guest from its lowest site to a site at least 10 Å away, and counts from the lowest site. The search, in r²SCAN, pulled the guest from the low sites in many directions, ran elastic bands between some of them, converged the saddles that mattered, and relaxed to both sides of each. The other methods were run only at the first site and r²SCAN's one or two highest tops, so they can miss their own highest. It's that atom's own barrier, with no field and no other defect. The charge is the whole cell's, and the barrier has no correction for its images. The film's strain energy is that of its atoms as they stand, with the guest taken away, over the untouched film. Its lasting change compares the last site with the first, each emptied and relaxed. Two of the film's atoms count as bonded up to 0.33 Å over their covalent radii's sum, unless both are Si, Ge, B or P and they share two or more N, O or C neighbours. A bond is listed as broken or made only if their distance also changes by over 0.5 Å, and a metal's contacts with metals, Si or Ge aren't listed.", "this_charge's_mean_energy_over_the_stablest_at_mid-gap_eV": {"r²SCAN": 0.0, "HSE06": 0.0}, "mean_barrier_eV": {"r²SCAN": 2.61, "r²SCAN+rVV10": 2.62, "PBEsol": 2.86, "HSE06": 2.59, "DD-PBE0": 2.6}, "methods_spread_percent_of_r²SCAN's": 10, "methods_agree_on_the_cells'_order": true, "rates": {"about": "log₁₀ of the rate a second of such a move, from each method's mean barrier, with an assumed prefactor of 10¹³ a second, no field, and the film and the charge unchanged. An error of 0.2 eV is 1.5 powers of ten at 400 °C.", "100 °C": {"r²SCAN": -22.3, "r²SCAN+rVV10": -22.4, "PBEsol": -25.6, "HSE06": -22.0, "DD-PBE0": -22.1, "r²SCAN's_slowest_and_fastest_cells": [-27.8, -15.9]}, "400 °C": {"r²SCAN": -6.5, "r²SCAN+rVV10": -6.6, "PBEsol": -8.4, "HSE06": -6.4, "DD-PBE0": -6.5, "r²SCAN's_slowest_and_fastest_cells": [-9.6, -3.0]}}, "by_cell": {"cell 1": {"search": "10 paths that a learned potential proposed, 143 pulls (14 of them drawing together atoms of the film that had lost a bond) and 9 bands met 131 sites and 32 converged saddles, in 9,620 force calls, of which the last 3,971 gained little or nothing.", "barrier_eV": {"r²SCAN": 2.14, "r²SCAN+rVV10": 2.14, "PBEsol": 1.95, "HSE06": 2.11, "DD-PBE0": 2.12}, "r²SCAN": {"lowest_site": {"film's_bonds_changed": {"broken": {"Si–H": 1}}, "neighbours_Å": "H 1.69, H 1.99, H 2.02, Si 2.45, Si 2.62", "cell's_moment_μB": 4.0, "guest's_Hirshfeld_moment_μB": 3.58, "highest_filled_level": {"over_the_film's_valence_edge_eV": 0.94, "share_on_the_guest": 0.58}, "lowest_empty_level": {"over_the_film's_valence_edge_eV": 2.44, "share_on_the_guest": 0.32}, "film's_strain_energy_eV": 3.29, "atoms_within_3.6_Å_of_the_guest_xyz": "H 0.33 0.16 1.65; H 1.35 -1.09 -0.98; H -0.23 -2.01 -0.11; H -1.96 1.23 0.15; Si 0.48 2.37 -0.39; C -2.18 0.81 -0.84; Si 0.78 -0.64 -2.33; Si -0.87 1.24 -2.13; H 2.67 -0.09 0.38; C -0.53 -3.05 0.09; Si -3.00 -0.88 -0.70; H -1.29 2.64 1.36; C -0.34 3.16 1.24; H 0.26 2.76 2.07; C 3.49 0.62 0.45; C -2.92 -1.79 1.03"}, "highest_top": {"distance_from_the_lowest_site_Å": 3.6, "film's_bonds_changed_since_then": {"made": {"Si–H": 1}}, "neighbours_Å": "H 1.76, H 1.90, H 2.02, H 2.08, H 2.13", "cell's_moment_μB": 4.0, "guest's_Hirshfeld_moment_μB": 3.75, "highest_filled_level": {"over_the_film's_valence_edge_eV": 2.36, "share_on_the_guest": 0.23}, "film's_strain_energy_eV": 0.92, "atoms_within_3.6_Å_of_the_guest_xyz": "H 1.32 -0.82 -0.83; H -1.32 0.67 -1.19; H 0.28 0.70 1.87; H -1.89 -0.39 0.78; H 1.97 0.75 0.31; H 0.40 1.73 -1.47; C 0.79 -0.96 -2.01; Si -0.91 -0.27 -2.40; C -2.03 -1.49 0.88; Si -0.58 -2.63 1.29; Si 0.75 -0.17 3.04; C 2.80 1.45 0.08; Si -0.04 -2.62 -1.93; C 0.52 -1.93 2.58; C -1.79 -1.90 -2.13; C 0.38 2.63 -2.09; C 0.02 -3.56 -0.19; H -2.70 -1.57 1.74"}, "hops": [{"top_eV": 1.94, "neighbours_at_the_top_Å": "H 1.65, H 1.77, H 2.21", "next_site_eV": 0.74, "neighbours_there_Å": "H 1.63, H 2.01, C 2.06, H 2.13", "guest_moves_Å": 1.9, "film's_largest_move_Å": 1.7}, {"top_eV": 1.04, "neighbours_at_the_top_Å": "H 1.59, C 2.21, C 2.32, C 2.47, Si 2.52", "next_site_eV": 0.51, "neighbours_there_Å": "H 1.67, C 2.30, C 2.33, C 2.45, Si 2.60", "guest_moves_Å": 0.8, "film's_largest_move_Å": 2.9, "lesser_sites_passed": 1}, {"top_eV": 2.14, "neighbours_at_the_top_Å": "H 1.76, H 1.90, H 2.02, H 2.08, H 2.13", "next_site_eV": 0.58, "neighbours_there_Å": "H 1.66, H 1.94, H 1.97, Si 2.45", "guest_moves_Å": 4.7, "film's_largest_move_Å": 2.6, "lesser_sites_passed": 3}, {"top_eV": 1.97, "neighbours_at_the_top_Å": "H 1.81, H 2.03, H 2.11, H 2.13, H 2.30", "next_site_eV": 1.13, "neighbours_there_Å": "H 1.97, H 1.99, H 2.07", "guest_moves_Å": 2.2, "film's_largest_move_Å": 1.8}, {"top_eV": 0.98, "neighbours_at_the_top_Å": "H 1.93, H 2.24", "next_site_eV": 0.68, "neighbours_there_Å": "H 1.63, H 1.87, H 2.01, H 2.22, Si 2.38", "guest_moves_Å": 6.3, "film's_largest_move_Å": 1.4, "lesser_sites_passed": 3}], "film's_bonds_changed_at_the_end": {"broken": {"Si–H": 1}, "made": {"Si–H": 1}}, "lasting_change_in_the_film_eV": 0.0}}, "cell 2": {"search": "10 paths that a learned potential proposed, 308 pulls (57 of them drawing together atoms of the film that had lost a bond) and 9 bands met 144 sites and 43 converged saddles, in 14,503 force calls, of which the last 7,434 gained little or nothing.", "barrier_eV": {"r²SCAN": 3.02, "r²SCAN+rVV10": 3.02, "PBEsol": 3.43, "HSE06": 3.0, "DD-PBE0": 3.01}, "r²SCAN": {"lowest_site": {"film's_bonds_changed": {"broken": {"Si–C": 3}, "made": {"Si–Si": 1, "Si–C": 1}}, "neighbours_Å": "H 1.87, H 1.96, C 1.99, C 2.11", "cell's_moment_μB": 4.0, "guest's_Hirshfeld_moment_μB": 3.43, "highest_filled_level": {"over_the_film's_valence_edge_eV": 0.91, "share_on_the_guest": 0.56}, "lowest_empty_level": {"over_the_film's_valence_edge_eV": 1.98, "share_on_the_guest": 0.35}, "film's_strain_energy_eV": 1.96, "atoms_within_3.6_Å_of_the_guest_xyz": "H -1.47 -1.15 0.03; H -0.58 0.33 1.84; C 1.21 1.55 -0.34; C 1.37 -1.29 0.94; Si 0.27 -0.83 2.39; Si -0.93 -2.17 -1.02; Si 2.18 0.71 -1.72; C -0.91 -1.06 -2.59; H -2.48 1.49 0.65; Si 1.20 -2.72 -0.28; Si 0.06 2.77 -1.24; H -0.31 2.36 2.03; H -1.88 -1.63 2.02; Si 2.04 2.16 1.27; Si 3.09 -0.64 0.86; H -2.98 0.20 -1.39; Si 0.85 -0.50 -3.18; Si -2.12 0.48 -2.58; C -1.14 -2.01 2.72"}, "highest_top": {"distance_from_the_lowest_site_Å": 4.5, "film's_bonds_changed_since_then": "none", "neighbours_Å": "H 1.80, H 1.86, H 1.98, H 2.07, H 2.08", "cell's_moment_μB": 4.0, "guest's_Hirshfeld_moment_μB": 4.28, "film's_strain_energy_eV": 2.25, "atoms_within_3.6_Å_of_the_guest_xyz": "H 0.18 -1.07 -1.44; H 0.09 -0.54 1.78; H -0.87 1.77 0.13; H 1.83 -0.56 -0.78; H -2.05 0.35 -0.08; C -1.87 1.35 0.35; H 0.86 1.65 1.68; C 2.44 -0.79 0.10; Si 1.56 -1.03 1.79; H -2.00 1.33 1.42; H -1.45 1.34 -2.32; Si 0.44 -2.50 -1.88; H 2.02 0.16 -2.55; H 2.79 -1.80 -0.12; H 2.88 1.56 -0.78; H 0.10 3.38 -0.53; H 0.95 2.68 -1.90; H -0.84 -3.25 0.87"}, "hops": [{"top_eV": 2.84, "top_is": "the highest point of a pull or a band, as no saddle converged", "neighbours_at_the_top_Å": "H 1.92, H 1.98, H 2.14, H 2.15, H 2.22", "next_site_eV": 2.62, "neighbours_there_Å": "H 1.83, H 1.84, H 2.21", "guest_moves_Å": 3.6, "film's_largest_move_Å": 1.9, "lesser_sites_passed": 1}, {"top_eV": 3.02, "neighbours_at_the_top_Å": "H 1.80, H 1.86, H 1.98, H 2.07, H 2.08", "next_site_eV": 2.68, "neighbours_there_Å": "H 1.95, H 1.98, H 2.00, H 2.12, H 2.24", "guest_moves_Å": 4.4, "film's_largest_move_Å": 1.9, "lesser_sites_passed": 2}, {"top_eV": 2.93, "neighbours_at_the_top_Å": "H 1.99, H 2.03, H 2.07", "next_site_eV": 2.61, "neighbours_there_Å": "H 1.93, H 2.05, H 2.21, H 2.25, H 2.27, C 2.48, Si 2.68", "guest_moves_Å": 5.3, "film's_largest_move_Å": 0.3, "lesser_sites_passed": 1}], "film's_bonds_changed_at_the_end": "none", "lasting_change_in_the_film_eV": 0.0}}, "cell 3": {"search": "105 pulls and 5 bands met 79 sites and 14 converged saddles, in 6,516 force calls, of which the last 3,740 gained little or nothing.", "barrier_eV": {"r²SCAN": 2.67, "r²SCAN+rVV10": 2.69, "PBEsol": 3.19, "HSE06": 2.66, "DD-PBE0": 2.68}, "r²SCAN": {"lowest_site": {"film's_bonds_changed": {"broken": {"Si–C": 2, "C–H": 1}, "made": {"Si–H": 1, "Si–C": 1}}, "neighbours_Å": "H 1.84, C 2.07, C 2.10, H 2.11, C 2.34, Si 2.47", "cell's_moment_μB": 4.0, "guest's_Hirshfeld_moment_μB": 3.35, "highest_filled_level": {"over_the_film's_valence_edge_eV": 0.33, "share_on_the_guest": 0.34}, "lowest_empty_level": {"over_the_film's_valence_edge_eV": 2.36, "share_on_the_guest": 0.45}, "film's_strain_energy_eV": 2.87, "atoms_within_3.6_Å_of_the_guest_xyz": "H 0.92 1.29 0.92; C 1.44 -1.26 0.79; C -1.06 1.71 -0.61; H -1.56 -1.35 0.44; C 0.12 -1.18 -2.01; Si 2.21 0.40 0.93; Si -0.70 0.91 -2.19; H -0.50 0.79 2.42; Si 1.27 -2.21 -0.82; Si -2.30 1.38 0.72; C -1.58 0.67 2.36; C -1.84 -2.08 1.22; C 3.09 0.65 -0.66; Si -1.67 -1.61 -2.55; H -2.47 -2.05 -1.37; Si 2.38 0.97 -2.43; Si 1.56 -2.07 2.41; C 0.68 1.67 -3.11; Si -0.67 3.50 -0.50"}, "highest_top": {"distance_from_the_lowest_site_Å": 9.1, "film's_bonds_changed_since_then": "none", "neighbours_Å": "H 1.80, H 2.01, H 2.02, H 2.07, H 2.26", "cell's_moment_μB": 4.0, "guest's_Hirshfeld_moment_μB": 4.42, "film's_strain_energy_eV": 2.54, "atoms_within_3.6_Å_of_the_guest_xyz": "H -0.84 0.84 1.36; H 0.46 -0.61 -1.85; H -1.31 -1.54 -0.02; H 1.30 1.60 -0.19; H -1.31 -0.03 -1.84; H 2.46 0.23 0.15; C -0.42 -0.28 -2.44; C 2.29 1.17 -0.38; H 1.54 0.80 1.96; Si -0.39 2.32 1.66; H 2.38 0.97 -1.45; H -0.34 2.82 -0.82; H 1.55 -2.54 -0.26; C -1.46 -2.61 0.24; H -0.11 0.62 -2.98; H -0.90 -2.82 1.15; C 1.36 1.79 2.40; H 2.29 -1.18 -2.20; C -0.80 3.31 0.06; H -3.00 1.19 1.13; H -2.60 -0.96 2.19"}, "hops": [{"top_eV": 2.58, "neighbours_at_the_top_Å": "H 1.92, H 1.93, H 2.06, H 2.10", "next_site_eV": 2.18, "neighbours_there_Å": "H 1.81, H 1.84, H 1.88, H 1.91", "guest_moves_Å": 7.0, "film's_largest_move_Å": 0.6, "lesser_sites_passed": 3}, {"top_eV": 2.35, "neighbours_at_the_top_Å": "H 1.78, H 1.88, H 1.90", "next_site_eV": 2.05, "neighbours_there_Å": "H 1.89, H 1.93, H 1.95, H 2.12, H 2.19", "guest_moves_Å": 1.9, "film's_largest_move_Å": 0.5}, {"top_eV": 2.67, "neighbours_at_the_top_Å": "H 1.80, H 2.01, H 2.02, H 2.07, H 2.26", "next_site_eV": 0.51, "neighbours_there_Å": "H 1.82, H 1.85, C 2.10, H 2.16", "guest_moves_Å": 6.0, "film's_largest_move_Å": 0.5, "lesser_sites_passed": 1}, {"top_eV": 1.84, "top_is": "a site with next to no barrier beside it", "neighbours_at_the_top_Å": "H 1.73, H 1.87, H 2.02, C 2.19, C 2.58, C 2.69", "next_site_eV": 1.84, "neighbours_there_Å": "H 1.73, H 1.87, H 2.02, C 2.19, C 2.58, C 2.69", "guest_moves_Å": 2.4, "film's_largest_move_Å": 2.0}], "film's_bonds_changed_at_the_end": "none", "lasting_change_in_the_film_eV": 0.12}}}, "doubts": ["Some of these results are doubtful; see the notes after them."], "notes_on_the_results": {"doubts": ["At the highest top in cell 3, in r²SCAN, r²SCAN+rVV10 and PBEsol, a hole lies in the film, or in a new bond between its anions."]}, "run_times": ["further relaxations at one charge, in r²SCAN at the searches' cutoff, in our DFT code, 3 runs (145 atoms): 156 to 171 s each on one H100.", "a stretch of the search for hops, in r²SCAN at the searches' cutoff, in our DFT code, 5 runs (145 atoms): 555 to 1,577 s each on one H100.", "searches for saddles and their ends with a learned potential, and not DFT, 4 runs (145 atoms): 525 to 705 s each on one shared H100.", "saddles from proposed paths, in r²SCAN at the searches' cutoff, in our DFT code, 2 runs (145 atoms): 359 to 442 s each on one H100.", "bands that could complete a lower chain, in r²SCAN at the searches' cutoff, in our DFT code, 2 runs (145 atoms): 61 to 114 s each on one H100.", "single points in r²SCAN, with the search for lower states, in our DFT code, 10 runs (144 to 145 atoms): 191 to 802 s each on 8 vCPUs (AMD EPYC 9755).", "single points in r²SCAN, then r²SCAN+rVV10, then PBEsol, with the search for lower states, in our DFT code, 9 runs (145 atoms): 182 to 300 s each on 8 vCPUs (AMD EPYC 9755).", "single points in HSE06, then DD-PBE0, with the search for lower states, in our DFT code, 7 runs (145 atoms): 26 to 35 s each on one H100.", "relaxations of the film with the guest taken out, in r²SCAN at the searches' cutoff, in our DFT code, 3 runs (144 atoms): 213 to 299 s each on 4 vCPUs (AMD EPYC 9755).", "single points in HSE06, then DD-PBE0, with the search for lower states, in our DFT code, 2 runs (145 atoms): 675 to 729 s each on 16 vCPUs (AMD EPYC 9755, Intel Xeon 6975P-C)."]}